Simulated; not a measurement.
{"material": "amorphous SiO₂/largely crystalline HfO₂ with an oxide layer of 75% V and 25% La", "family": "dipole layers between amorphous silica and largely crystalline hafnia", "design": {"dopant": "La", "codopant": "V", "share": 75}, "added_cations_1e14_per_cm2": {"La": 1.81, "V": 5.44}, "method": "Learned potentials made this structure. NEP89 quenched the two films, and PET-MAD relaxed them, and then, with every mass set to 25 u, melted the middle of the stack at 5000 K, held it at 3200 K for 4.5 ps, cooled it to 1400 K in 9 ps and then to 100 K, and relaxed it. r²SCAN at 500 eV (PAW, Γ point, dipole correction) then relaxed it for up to 12 steps, towards 0.12 eV/Å. Atoms tagged 0 stayed where the potentials put them, and those tagged 2 moved as one body. The undoped stacks' and crystalline oxides' values were calculated beforehand in the DFT code, with the same PAW files. A threshold shift is the vacuum step of a blank, which is the same stack with a layer of HfO₂, less this stack's.", "check_against_measurements": "This method missed its check: for six elements, differences between mean shifts were 0.32 V off, where 0.25 was allowed and predicting no change gives 0.44. That supports a large change's direction, and not its size. The other quantities are unchecked. No measured shift was compared for V.", "limits": "There is no silicon channel, gate metal or fixed charge, and the layer was put at the interface by hand. The potentials have no explicit long-range electrostatics. PET-MAD's energies favour large dipoles more than r²SCAN's do, so it probably exaggerates differences between layers. The slab's free faces can set its gap. The melt's height is fixed by an assumed volume for each oxide, which the added thickness mostly repeats.", "note": "This is one small glass. Its step scatters from glass to glass by 0.6 to 1.2 V, depending on the layer, so only the mean of many is a prediction. A state's shares are as the DFT code divides it among the atoms, and another division would give other shares.", "zero_of_the_shifts": "The blank only adds HfO₂ to HfO₂, which should shift nothing, yet its vacuum step lies 0.26 ± 0.05 V from that of the stack with no layer, for an unknown cause. So the zero of these shifts is unsure by about that much, and those from the blank were mostly more negative than the measured ones.", "threshold_shift_of_all_cells_V": {"mean": -0.343, "standard_error": 0.073, "cells": 127, "mean_from_the_stack_with_no_layer": -0.077}, "r2SCAN": {"vacuum_step_hafnia_less_silica_eV": -2.617, "slab_gap_eV": 0.916, "highest_filled_state_shares": {"O": 0.94, "Si": 0.04, "Hf": 0.0, "La": 0.02, "V": 0.0}, "lowest_empty_state_shares": {"O": 0.23, "Si": 0.0, "Hf": 0.01, "La": 0.0, "V": 0.75}, "threshold_shift_V": 0.827, "largest_force_left_eV_per_angstrom": 0.073, "dopants": {"La": {"effective_coordination_number": 4.55, "oxygen_bond_angstrom": 2.355, "share_of_its_oxygens_on_Si": 0.58, "share_of_its_oxygens_on_Hf": 0.33}, "V": {"effective_coordination_number": 3.88, "oxygen_bond_angstrom": 1.734, "share_of_its_oxygens_on_Si": 0.05, "share_of_its_oxygens_on_Hf": 0.59}}, "Si_O_Si_bridges": 46, "oxygens_on_one_Si": 5, "O_O_bonds": 0}, "structure_from_the_learned_potentials": {"cell_angstrom": [10.5, 10.5, 30.0], "elements": "O O Si O Si O Si O O O O Si O Si O O Si O O O O O O Si O O O O Si O O O Si Si Si O O Si O O Si O Si O O Si Si O O Si O Si Si O Si Si O O O O O O O O O O O Si O O Si Si Hf O O Hf O Hf Hf O O O O O O Hf O Hf O O O O O Hf Hf O Hf Hf O O Hf Hf O O Hf Hf Hf O O Hf O Hf O O O O O O Hf Hf O O O Hf O Hf O O O O O O O O O O O O Hf O O O Hf Hf La O V O O V O V V O O O O O O O O V O La O V O O O O", "tags": "11100011000100101010111111001111011110100100110001010000101110011011010122222211221222221121222212211121121121211122221212121121112111112112112111111111111111111111111111", "positions_angstrom": [[7.248, 2.749, 10.452], [3.693, 5.688, 9.966], [0.611, 6.056, 10.866], [10.055, 2.446, 9.074], [4.059, 4.326, 6.124], [10.076, 6.903, 7.915], [3.469, 6.155, 11.483], [8.309, 1.513, 12.562], [9.13, 8.247, 6.037], [6.52, 6.773, 7.879], [8.006, 0.011, 5.969], [4.282, 8.959, 10.752], [5.602, 4.932, 6.058], [1.937, 6.441, 5.816], [1.201, 7.254, 9.865], [5.473, 0.71, 6.706], [6.406, 5.429, 12.034], [7.048, 4.171, 8.111], [7.255, 6.782, 12.357], [9.766, 10.467, 7.822], [8.971, 0.354, 10.289], [5.516, 8.268, 9.972], [3.271, 9.71, 9.751], [2.849, 0.819, 9.537], [4.93, 3.478, 9.461], [9.843, 6.802, 11.633], [3.003, 5.303, 5.278], [2.064, 6.485, 7.441], [9.098, 0.116, 11.876], [4.208, 6.685, 16.018], [2.26, 3.481, 9.621], [4.781, 5.624, 12.395], [3.913, 1.186, 6.55], [8.431, 7.606, 11.512], [6.475, 3.871, 9.57], [4.932, 8.825, 20.629], [1.931, 5.822, 11.908], [9.46, 9.825, 6.332], [6.558, 5.248, 10.437], [7.665, 1.368, 8.163], [1.809, 9.397, 6.073], [8.038, 7.708, 9.924], [6.841, 5.403, 7.055], [6.835, 9.361, 8.082], [8.422, 9.128, 12.113], [0.754, 2.958, 10.121], [6.793, 7.977, 8.937], [0.389, 10.054, 5.548], [3.007, 0.001, 5.841], [3.305, 1.222, 14.75], [3.948, 2.685, 5.832], [3.547, 4.268, 9.171], [1.074, 7.456, 8.276], [0.328, 6.162, 5.511], [9.141, 1.09, 8.838], [9.542, 6.713, 6.389], [2.47, 2.326, 15.568], [3.537, 4.511, 7.604], [3.957, 1.472, 10.565], [5.752, 1.827, 12.463], [0.197, 4.704, 10.138], [3.166, 1.264, 7.996], [1.465, 8.93, 7.636], [0.519, 2.875, 11.747], [3.612, 7.78, 11.684], [2.218, 7.992, 5.311], [10.462, 0.17, 12.697], [7.129, 2.542, 12.055], [8.254, 5.712, 6.276], [1.408, 1.233, 10.029], [6.946, 0.243, 7.212], [4.381, 1.126, 12.044], [9.798, 8.736, 24.285], [2.794, 2.239, 22.716], [8.043, 4.643, 24.712], [8.047, 0.829, 23.196], [9.792, 2.241, 22.713], [4.545, 0.829, 23.2], [4.286, 8.706, 18.452], [6.566, 2.001, 16.943], [2.795, 7.487, 22.7], [1.046, 9.881, 24.717], [1.754, 7.986, 14.614], [8.049, 9.885, 24.717], [9.796, 4.96, 22.897], [6.297, 8.738, 24.289], [6.295, 10.214, 22.907], [1.048, 6.075, 23.18], [9.692, 8.756, 14.878], [7.938, 6.082, 21.02], [4.543, 9.884, 24.722], [1.058, 1.303, 21.037], [9.801, 7.487, 22.697], [2.797, 3.492, 24.298], [6.296, 3.496, 24.293], [8.044, 2.199, 24.669], [2.913, 5.486, 20.088], [9.794, 3.493, 24.295], [9.798, 10.214, 22.901], [7.488, 8.821, 20.538], [6.062, 0.079, 16.489], [9.707, 5.765, 20.172], [4.548, 2.197, 24.673], [4.588, 6.003, 21.056], [6.242, 7.183, 20.48], [1.046, 0.828, 23.195], [9.746, 1.805, 20.385], [0.945, 9.107, 21.382], [1.046, 7.439, 24.655], [9.561, 9.031, 20.758], [1.046, 4.637, 24.713], [0.222, 0.457, 17.569], [9.974, 10.421, 19.399], [5.841, 10.151, 18.51], [6.296, 4.96, 22.892], [8.049, 7.445, 24.651], [6.291, 2.24, 22.713], [2.798, 4.957, 22.899], [2.748, 8.778, 20.977], [8.047, 6.078, 23.178], [2.964, 10.084, 19.431], [4.548, 4.642, 24.713], [8.213, 0.697, 21.123], [2.796, 8.736, 24.287], [1.108, 5.852, 20.987], [6.298, 0.065, 20.445], [1.042, 2.194, 24.67], [5.923, 4.377, 18.386], [0.168, 0.594, 15.598], [6.53, 5.524, 16.127], [6.298, 7.49, 22.699], [4.535, 0.927, 21.09], [2.838, 7.479, 19.462], [9.098, 5.402, 18.187], [6.667, 2.024, 19.671], [4.831, 0.891, 15.12], [4.55, 7.444, 24.651], [4.308, 4.021, 16.189], [2.73, 3.273, 17.431], [2.796, 10.212, 22.904], [1.037, 9.123, 16.933], [1.713, 1.57, 18.211], [4.547, 6.076, 23.178], [2.854, 1.567, 20.111], [0.292, 2.163, 13.684], [8.758, 3.784, 16.424], [8.206, 5.658, 16.353], [6.706, 9.078, 15.124], [3.364, 5.211, 18.099], [0.918, 9.295, 15.251], [0.801, 3.981, 17.265], [5.895, 2.698, 18.344], [9.727, 3.732, 17.811], [8.224, 7.462, 16.897], [2.506, 10.282, 14.742], [9.852, 3.741, 19.859], [9.464, 2.007, 18.225], [9.907, 7.592, 19.555], [3.256, 1.591, 13.142], [7.054, 4.062, 12.71], [4.629, 9.974, 12.05], [4.829, 5.43, 16.914], [2.572, 3.532, 19.768], [4.062, 8.449, 14.391], [8.87, 5.866, 14.934], [8.269, 8.791, 15.843], [8.257, 10.16, 16.831], [4.418, 9.297, 16.587], [5.558, 7.152, 18.594], [4.212, 2.122, 18.381]]}, "structure_after_r2SCAN": {"cell_angstrom": [10.5, 10.5, 30.0], "elements": "O O Si O Si O Si O O O O Si O Si O O Si O O O O O O Si O O O O Si O O O Si Si Si O O Si O O Si O Si O O Si Si O O Si O Si Si O Si Si O O O O O O O O O O O Si O O Si Si Hf O O Hf O Hf Hf O O O O O O Hf O Hf O O O O O Hf Hf O Hf Hf O O Hf Hf O O Hf Hf Hf O O Hf O Hf O O O O O O Hf Hf O O O Hf O Hf O O O O O O O O O O O O Hf O O O Hf Hf La O V O O V O V V O O O O O O O O V O La O V O O O O", "tags": "11100011000100101010111111001111011110100100110001010000101110011011010122222211221222221121222212211121121121211122221212121121112111112112112111111111111111111111111111", "positions_angstrom": [[7.276, 2.744, 10.449], [3.72, 5.627, 9.951], [0.597, 6.029, 10.86], [10.055, 2.446, 9.074], [4.059, 4.326, 6.124], [10.076, 6.903, 7.915], [3.447, 6.104, 11.44], [8.313, 1.46, 12.545], [9.13, 8.247, 6.037], [6.52, 6.773, 7.879], [8.006, 0.011, 5.969], [4.265, 8.897, 10.672], [5.602, 4.932, 6.058], [1.937, 6.441, 5.816], [1.2, 7.222, 9.865], [5.473, 0.71, 6.706], [6.394, 5.386, 12.032], [7.048, 4.171, 8.111], [7.251, 6.732, 12.37], [9.766, 10.467, 7.822], [8.942, 0.319, 10.264], [5.489, 8.193, 9.922], [3.233, 9.658, 9.71], [2.836, 0.774, 9.512], [4.937, 3.413, 9.446], [9.836, 6.787, 11.63], [3.003, 5.303, 5.278], [2.064, 6.485, 7.441], [9.06, 0.062, 11.84], [4.335, 6.142, 15.873], [2.262, 3.451, 9.637], [4.765, 5.654, 12.421], [3.913, 1.186, 6.55], [8.416, 7.572, 11.508], [6.474, 3.843, 9.559], [4.939, 8.154, 20.376], [1.926, 5.772, 11.889], [9.46, 9.825, 6.332], [6.514, 5.214, 10.441], [7.665, 1.368, 8.163], [1.809, 9.397, 6.073], [8.026, 7.682, 9.929], [6.841, 5.403, 7.055], [6.835, 9.361, 8.082], [8.355, 9.093, 12.11], [0.756, 2.922, 10.135], [6.793, 7.977, 8.937], [0.389, 10.054, 5.548], [3.007, 0.001, 5.841], [3.401, 0.742, 14.592], [3.948, 2.685, 5.832], [3.555, 4.207, 9.156], [1.074, 7.456, 8.276], [0.328, 6.162, 5.511], [9.141, 1.09, 8.838], [9.542, 6.713, 6.389], [2.622, 1.804, 15.507], [3.537, 4.511, 7.604], [3.982, 1.397, 10.514], [5.765, 1.766, 12.418], [0.186, 4.661, 10.171], [3.166, 1.264, 7.996], [1.465, 8.93, 7.636], [0.533, 2.806, 11.767], [3.577, 7.732, 11.607], [2.218, 7.992, 5.311], [10.447, 0.047, 12.621], [7.141, 2.503, 12.044], [8.254, 5.712, 6.276], [1.404, 1.195, 10.02], [6.946, 0.243, 7.212], [4.448, 0.998, 11.963], [9.796, 8.044, 24.06], [2.792, 1.546, 22.491], [8.041, 3.95, 24.487], [8.044, 0.136, 22.972], [9.79, 1.548, 22.488], [4.543, 0.136, 22.975], [4.286, 8.091, 18.22], [6.672, 1.435, 16.776], [2.792, 6.794, 22.475], [1.044, 9.188, 24.492], [1.88, 7.517, 14.365], [8.047, 9.192, 24.493], [9.794, 4.267, 22.672], [6.294, 8.045, 24.064], [6.292, 9.521, 22.683], [1.045, 5.382, 22.955], [9.792, 8.301, 14.655], [7.924, 5.406, 20.799], [4.54, 9.192, 24.498], [1.035, 0.692, 20.794], [9.799, 6.794, 22.472], [2.794, 2.8, 24.073], [6.293, 2.803, 24.068], [8.041, 1.506, 24.444], [2.926, 4.876, 19.908], [9.792, 2.8, 24.07], [9.795, 9.521, 22.676], [7.485, 8.143, 20.31], [6.134, -0.473, 16.313], [9.713, 5.163, 19.971], [4.545, 1.504, 24.448], [4.612, 5.342, 20.845], [6.255, 6.515, 20.245], [1.044, 0.135, 22.97], [9.714, 1.188, 20.132], [0.937, 8.471, 21.187], [1.043, 6.746, 24.431], [9.56, 8.457, 20.515], [1.044, 3.944, 24.488], [0.441, -0.134, 17.392], [9.998, 9.814, 19.138], [5.873, 9.514, 18.308], [6.294, 4.268, 22.667], [8.046, 6.752, 24.426], [6.289, 1.547, 22.488], [2.795, 4.264, 22.674], [2.735, 8.145, 20.752], [8.044, 5.385, 22.953], [2.96, 9.46, 19.229], [4.545, 3.949, 24.489], [8.266, -0.043, 20.917], [2.793, 8.043, 24.063], [1.1, 5.221, 20.786], [6.325, -0.599, 20.228], [1.039, 1.501, 24.445], [6.205, 3.796, 18.298], [0.322, 0.112, 15.466], [6.704, 5.032, 15.992], [6.296, 6.797, 22.474], [4.561, 0.252, 20.878], [2.829, 6.853, 19.248], [9.247, 4.844, 17.958], [6.874, 1.352, 19.488], [4.93, 0.339, 14.918], [4.547, 6.751, 24.426], [4.544, 3.484, 16.134], [2.921, 2.732, 17.31], [2.793, 9.519, 22.679], [1.201, 8.562, 16.69], [1.905, 0.994, 18.04], [4.544, 5.383, 22.954], [2.876, 0.974, 19.949], [0.373, 1.944, 13.665], [8.984, 3.259, 16.146], [8.393, 5.164, 16.168], [6.766, 8.52, 14.965], [3.521, 4.632, 17.988], [1.045, 8.808, 15.008], [0.978, 3.448, 17.151], [6.072, 2.135, 18.214], [9.873, 3.166, 17.582], [8.404, 6.952, 16.721], [2.608, 9.808, 14.492], [9.818, 3.138, 19.645], [9.657, 1.44, 17.978], [9.895, 6.987, 19.353], [3.3, 1.336, 13.073], [7.002, 4.014, 12.716], [4.735, 9.866, 11.942], [5.018, 4.957, 16.802], [2.598, 2.932, 19.62], [4.238, 8.0, 14.172], [9.045, 5.401, 14.744], [8.374, 8.271, 15.633], [8.327, 9.629, 16.62], [4.448, 8.779, 16.394], [5.562, 6.495, 18.336], [4.376, 1.613, 18.326]]}, "run_times": ["melt and quench of 2 cells with the learned potential PET-MAD, 64 runs (170 atoms): 3,049 to 9,246 s each on 4 vCPUs (AMD EPYC).", "r²SCAN relaxation, 128 runs (170 atoms): 120 to 1,245 s each on 16 vCPUs (AMD EPYC, Intel Xeon).", "HSE06 single point, 4 runs (170 atoms): 857 to 1,393 s each on 16 vCPUs (AMD EPYC, Intel Xeon)."]}